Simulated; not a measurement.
{"formula": "Sc2CuZn", "space_group": "P4/mmm", "property": "Bader charges", "method": {"name": "r²SCAN, with Bader's analysis of the density", "program": "our DFT code", "known_error": "In our tests on over 100 crystals, our DFT code's and VASP's mean charges of an element differed by 0.01 e in the median, and by about 0.3 e at most, in perchlorates, where our DFT code's match a calculation with all the electrons."}, "notes": ["A Bader charge is not an oxidation state: in a salt it's usually smaller, and in an alloy it also counts how the atoms share the space.", "Our own script averages the atoms' charges, and gives any maximum of the density on a bond between two like atoms of a non-metal or metalloid to those atoms.", "Electrons between the atoms, as in an electride, count as an atom's unless the density has a maximum there."], "structure": {"cell": {"a": 3.281, "c": 6.579}, "sites": [["Sc", "2g", 0, 0, 0.2409], ["Cu", "1c", 0.5, 0.5, 0], ["Zn", "1d", 0.5, 0.5, 0.5]], "relaxed_in": "r²SCAN", "starting_structure": "a calculated one from the Alexandria database"}, "values": {"mean_charges_e": {"Sc": 1.48, "Cu": -1.58, "Zn": -1.38}, "mean_basin_volumes_Å3": {"Sc": 11.9, "Cu": 23.1, "Zn": 24.0}}, "ground_state": {"method": "r²SCAN", "program": "our DFT code", "energy_above_hull_meV_per_atom": 3, "magnetic_order": "none"}, "run_times": {"this_property": ["Our DFT code, r²SCAN single point with Bader charges (4 atoms, 2,744 k-points): 17 s on 4 vCPUs (AMD EPYC)."]}}